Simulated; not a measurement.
{"formula": "Mo2BC", "space_group": "Cmcm", "property": "sound speeds, the Debye temperature, and rough estimates of the thermal conductivity", "method": {"name": "Christoffel's equation for sound, starting from the crystal as relaxed in r²SCAN", "program": "dft", "run_in": "r²SCAN", "by_quantity": ["Debye temperature, longitudinal speed of sound, transverse speed of sound: r²SCAN, from the elastic constants"], "in_general": "The elastic constants, from strained cells in the ground state's own method, give the speeds and the Debye temperature. Cahill's model gives the conductivity of a glass, and Slack's formula a rough one for the crystal, with no scattering calculated and the anharmonicity guessed from Poisson's ratio. In our test on 51 measured crystals, with r²SCAN's elastic constants, Slack's was typically off by a factor of 2.6, either way. The ground state's own program gives the stresses. Our own scripts fit the elastic constants to them, and apply the published formulas."}, "structure": {"cell": {"a": 3.098, "b": 17.408, "c": 3.065}, "sites": [["Mo", "4c", 0, 0.0718, 0.25], ["Mo", "4c", 0, 0.3153, 0.25], ["B", "4c", 0, 0.4716, 0.25], ["C", "4c", 0, 0.1914, 0.25]], "relaxed_in": "r²SCAN", "starting_structure": "a calculated one from the Materials Project"}, "values": {"longitudinal_sound_speed_of_a_polycrystal_in_km/s": 8.3, "shear_sound_speed_of_a_polycrystal_in_km/s": 4.76, "Debye_mean_of_the_sound_speeds_in_km/s": 5.28, "highest_sound_speed_in_any_direction_in_km/s": 8.76, "lowest_sound_speed_in_any_direction_in_km/s": 4.49, "acoustic_impedance_of_a_polycrystal_in_MRayl": 71.6, "Debye_temperature_from_the_elastic_constants_in_K": 721, "least_lattice_thermal_conductivity_at_300_K_by_Cahill's_model_in_W/(m_K)": 1.51, "lattice_thermal_conductivity_at_300_K_by_Slack's_formula_in_W/(m_K)": null}, "notes_on_the_results": {"notes": ["Sound, from the elastic constants by the DFT code's r²SCAN: in a polycrystal 8.30 km/s lengthwise and 4.76 in shear, from a bulk modulus of 333 GPa, a shear modulus of 196 GPa and a density of 8.63 g/cm³. Its acoustic impedance is 71.6 MRayl.", "The three waves' speeds in km/s are 8.04, 5.55 and 4.61 along a; 8.21, 4.61 and 4.55 along b; 8.25, 5.55 and 4.55 along c. Over all directions they range from 4.49 to 8.76.", "Debye temperature: 721 K, from a mean speed of 5.28 km/s, which is over the single crystal's directions and weights the slowest waves most.", "Cahill's model gives 1.51 W/(m K) at 300 K for the conductivity that its lattice would have as a glass, which is roughly the least that it could have.", "In r²SCAN it is a metal, whose electrons carry and scatter heat, so Slack's estimate is left out."]}, "run_times": {"this_calculation": ["r²SCAN relaxation in a fixed cell for the elastic constants, 5 runs (8 atoms, 22×22×22 k-mesh, 5 steps): 2.6 to 6.5 min each on 16 vCPUs, summing to 22 min.", "r²SCAN relaxation in a fixed cell for the elastic constants (8 atoms, 22×22×22 k-mesh, 6 steps): 2.7 min on one H100 GPU.", "Together these used 6.0 vCPU-hours and 2.7 min of an H100."]}}